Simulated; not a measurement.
{"title": "In dissolved in RhAl", "series": ["Guests in RhAl, on the Al site", "Guests in RhAl, on the Rh site", "In in intermetallic compounds, on a host atom's site"], "method": "Plane-wave PAW DFT in our DFT code, in a neutral periodic cell of the ideal crystal, of fixed size, at 0 K, with no zero-point energy or spin–orbit coupling. The learned potential PET-OMat-S 1.0 proposed starting structures, and gives none of the values. r²SCAN relaxed them with quicker settings: a 2×2×2 k-mesh, a smearing of 0.2 eV, coarser grids, larger cores for a host's late metals, and plane waves that fade out around 390 eV. r²SCAN's energies are single points at those structures, on a 8×8×8 mesh (interpolated from a coarser one) with that cutoff at 450 eV and a search for lower electronic and magnetic states, and are extrapolated from a smearing of 0.1 eV to none. PBEsol, RPBE and optB86b-vdW gave single points on the coarse mesh, with spin only where r²SCAN has moments and with those structures stretched to each one's own lattice, and take r²SCAN's correction for the mesh.", "definitions": "A solution energy is that of putting one guest atom in the crystal, and is positive where that costs energy. The guest comes from body-centred tetragonal In. A removed host atom goes to a reservoir at either of two limits. Each is where the host meets that pure element (face-centred cubic Rh; face-centred cubic Al) or, if that comes first, where the other element's vacancies cost nothing. Each method has its own limits, which are named as in r²SCAN. These are outer bounds, which ignore antisites, the host's other compounds and any that the guest would form. A relaxation volume is by how much the defect would swell a free crystal, from the cell's pressure. The strain energy is roughly what that swelling would take off the solution energy, and hasn't been taken off. A route's highest saddle includes the making of any vacancy, and so is its activation energy in equilibrium, along its easiest direction. Routes and sites that aren't listed aren't compared, and may be lower.", "known_errors": "These solution energies haven't been checked against measurements. In compounds, activation energies were on average 51% off the measured ones, and 9 of 10 were too high. That misses our mark for the values. In tests, a final mesh 1.6 times as dense moved 9 solution energies by 0.03 eV on average (0.9% of their size, and 0.06 eV at most). Cells of twice the size moved 15 solution energies by 0.05 eV on average (1.4% of their size, and 0.19 eV at most). VASP in our DFT code's place moved 9 solution energies by 0.01 eV on average (0.3% of their size, and 0.03 eV at most).", "doubts": ["Some of these results are doubtful; see the notes after them."], "host": {"name": "RhAl", "structure": "CsCl type", "space_group": "Pm-3m (221)", "r²SCAN lattice constants, Å": [2.979, 2.979, 2.979], "r²SCAN bulk modulus, GPa": 213, "supercell": "108 sites, at least 12.64 Å from their images", "formation energy, eV per atom": {"r²SCAN": -1.16, "PBEsol": -1.09, "RPBE": -1.06, "optB86b-vdW": -1.07}, "r²SCAN mean Bader charges, e": {"Rh": -2.15, "Al": 2.15}, "r²SCAN chemical potentials, in eV from the pure elements'": {"Rh-rich (where Al vacancies cost nothing)": {"Rh": -0.2, "Al": -2.13}, "Al-rich (where Rh vacancies cost nothing)": {"Rh": -1.98, "Al": -0.34}}}, "sites": {"on the Rh site": {"solution energy, eV": {"against pure Rh": {"r²SCAN": 4.53, "PBEsol": 4.31, "RPBE": 4.36, "optB86b-vdW": 4.38}, "Rh-rich (where Al vacancies cost nothing)": {"r²SCAN": 4.32, "PBEsol": 4.31, "RPBE": 4.12, "optB86b-vdW": 4.26}, "Al-rich (where Rh vacancies cost nothing)": {"r²SCAN": 2.54, "PBEsol": 2.37, "RPBE": 2.53, "optB86b-vdW": 2.53}}, "agreement": "r²SCAN, PBEsol, RPBE and optB86b-vdW put its value against pure Rh from 4.31 to 4.53 eV, a spread of 5% of r²SCAN's value.", "in r²SCAN": {"guest's nearest atoms' distances, Å": {"Al": [2.7, 2.71, 2.71, 2.71, 2.71, 2.71, 2.71, 2.71], "Rh": [2.96, 2.96, 2.96, 2.96, 2.96, 2.96]}, "guest's Bader charge, e": -0.41, "guest's Bader volume, Å³": 18.4, "guest's moment, μB": 0.0, "relaxation volume, Å³": 10.4, "those distances in the perfect crystal, Å": {"Al": [2.58, 2.58, 2.58, 2.58, 2.58, 2.58, 2.58, 2.58], "Rh": [2.98, 2.98, 2.98, 2.98, 2.98, 2.98]}, "guest's distance from the site, Å": 0.0, "largest move of a host atom, Å": 0.13, "strain energy of the fixed cell, eV": 0.05, "atoms around the guest (x y z from it, Å)": "Al -1.56 -1.56 -1.56; Al -1.56 -1.56 1.56; Al 1.56 -1.56 1.56; Al 1.56 -1.56 -1.56; Al -1.56 1.56 1.56; Al -1.56 1.56 -1.56; Al 1.56 1.56 1.56; Al 1.56 1.56 -1.56; Rh 0.00 0.00 2.96; Rh 0.00 0.00 -2.96; Rh 0.00 -2.96 0.00; Rh -2.96 0.00 0.00; Rh 2.96 0.00 0.00; Rh 0.00 2.96 0.00"}}, "on the Al site": {"solution energy, eV": {"against pure Al": {"r²SCAN": 1.93, "PBEsol": 1.89, "RPBE": 1.99, "optB86b-vdW": 1.93}, "Rh-rich (where Al vacancies cost nothing)": {"r²SCAN": -0.19, "PBEsol": -0.28, "RPBE": 0.1, "optB86b-vdW": -0.09}, "Al-rich (where Rh vacancies cost nothing)": {"r²SCAN": 1.59, "PBEsol": 1.65, "RPBE": 1.68, "optB86b-vdW": 1.64}}, "agreement": "r²SCAN, PBEsol, RPBE and optB86b-vdW put its value against pure Al from 1.89 to 1.99 eV, a spread of 5% of r²SCAN's value.", "in r²SCAN": {"guest's nearest atoms' distances, Å": {"Rh": [2.65, 2.65, 2.65, 2.65, 2.65, 2.65, 2.65, 2.65], "Al": [3.0, 3.0, 3.0, 3.0, 3.01, 3.01]}, "guest's Bader charge, e": 0.68, "guest's Bader volume, Å³": 13.2, "guest's moment, μB": 0.0, "relaxation volume, Å³": 7.2, "those distances in the perfect crystal, Å": {"Rh": [2.58, 2.58, 2.58, 2.58, 2.58, 2.58, 2.58, 2.58], "Al": [2.98, 2.98, 2.98, 2.98, 2.98, 2.98]}, "guest's distance from the site, Å": 0.0, "largest move of a host atom, Å": 0.07, "strain energy of the fixed cell, eV": 0.02, "atoms around the guest (x y z from it, Å)": "Rh -1.53 1.53 1.53; Rh 1.53 -1.53 -1.53; Rh 1.53 1.53 -1.53; Rh -1.53 -1.53 1.53; Rh 1.53 -1.53 1.53; Rh -1.53 1.53 -1.53; Rh 1.53 1.53 1.53; Rh -1.53 -1.53 -1.53; Al 0.00 0.00 3.00; Al 3.00 0.00 0.00; Al 0.00 0.00 -3.00; Al 0.00 3.00 0.00; Al 0.00 -3.01 0.00; Al -3.01 0.00 0.00"}}}, "compared": {"Rh-rich (where Al vacancies cost nothing)": {"lowest of these sites": {"r²SCAN": "Al site", "PBEsol": "Al site", "RPBE": "Al site", "optB86b-vdW": "Al site"}, "each route's highest saddle over the guest on its lowest site, or in a pair with a vacancy where that lies lower, eV": {"by Rh vacancies": {"r²SCAN": 9.71, "PBEsol": 9.8, "RPBE": 8.59, "optB86b-vdW": 9.21}, "by Al vacancies": {"r²SCAN": 2.28, "PBEsol": 2.19, "RPBE": 1.94, "optB86b-vdW": 2.05}}, "such a pair's depth under the lowest site, with its vacancy paid for and with no clusters, eV": {"on Al sites": {"r²SCAN": 0.19, "PBEsol": 0.13, "RPBE": 0.18, "optB86b-vdW": 0.17}}, "lowest of these routes": {"r²SCAN": "by Al vacancies", "PBEsol": "by Al vacancies", "RPBE": "by Al vacancies", "optB86b-vdW": "by Al vacancies"}}, "Al-rich (where Rh vacancies cost nothing)": {"lowest of these sites": {"r²SCAN": "Al site", "PBEsol": "Al site", "RPBE": "Al site", "optB86b-vdW": "Al site"}, "each route's highest saddle over the guest on its lowest site, eV": {"by Rh vacancies": {"r²SCAN": 4.17, "PBEsol": 3.87, "RPBE": 3.66, "optB86b-vdW": 3.84}, "by Al vacancies": {"r²SCAN": 3.87, "PBEsol": 4.0, "RPBE": 3.35, "optB86b-vdW": 3.6}}, "lowest of these routes": {"r²SCAN": "by Al vacancies", "PBEsol": "by Rh vacancies", "RPBE": "by Al vacancies", "optB86b-vdW": "by Al vacancies"}}}, "notes_on_the_results": {"doubts": ["In r²SCAN the guest and a vacancy on the Rh sites still attract by 0.29 eV when 5.16 Å apart. If that comes from the cell's size, that site's solution, binding and activation energies are off by up to as much.", "The route by Rh vacancies has doubts, which its own record lists."]}, "run_times": ["r²SCAN relaxation of the perfect supercell, in our DFT code (108 atoms): 87 s on 16 vCPUs (AMD EPYC).", "r²SCAN single points at the full cutoff, on the fine mesh with a search for lower electronic states, and on the coarse mesh, in our DFT code, 3 runs (108 atoms): 45 to 46 s each on one H100.", "single points in PBEsol, RPBE, optB86b-vdW, in our DFT code, 3 runs (108 atoms): 11 to 15 s each on one H100.", "relaxations of a reference crystal or molecule in each functional, in our DFT code, 8 runs (1 to 2 atoms): 5 to 18 s each on 8 vCPUs (AMD EPYC).", "a search for single sites' forms with the learned potential PET-OMat-S 1.0, which only proposes structures, 2 runs (108 atoms): 33 to 36 s each on 4 vCPUs (Intel Xeon).", "r²SCAN relaxations of one site, in our DFT code, 2 runs (108 atoms): 38 to 48 s each on 8 vCPUs (AMD EPYC 9755, Intel Xeon 6975P-C)."]}